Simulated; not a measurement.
{"formula": "LiGaBr3", "space_group": "P2_1/m", "property": "electronic permittivity and Born charges", "method": {"name": "HSE06 perturbation theory, with the ions held, on the structure from r²SCAN+rVV10", "program": "dft", "known_error": "In our tests of HSE06 on 19 crystals without moments, the electronic permittivity was typically 2% from the measured one, and at worst 35% too low."}, "notes": ["The indices and the reflectance, at normal incidence, hold well below the gap and above the vibrations, and the polarisability is by Clausius and Mossotti's relation. A single permittivity is a mean over directions, and the single index and the reflectance follow from the mean electronic permittivity. The principal indices are listed lowest first, and the birefringence is their spread.", "Tensors have x along a and y in the plane of a and b, and a Born tensor is that of the atom at its site's listed position, with a row for each direction of the field. An element's sites are numbered in the structure's order.", "The structure's stability wasn't tested in HSE06.", "The remaining notes are on the crystal's structure and ground state.", "The gap of a halide in r²SCAN+rVV10 is typically 25 to 35% too narrow, by our tests."], "structure": {"cell": {"a": 6.504, "b": 10.339, "c": 7.876, "beta": 92.88}, "sites": [["Li", "2a", 0, 0, 0], ["Li", "2d", 0.5, 0, 0.5], ["Ga", "2e", 0.0242, 0.25, 0.539], ["Ga", "2e", 0.1361, 0.25, 0.254], ["Br", "2e", 0.6597, 0.25, 0.5697], ["Br", "2e", 0.8625, 0.25, 0.0388], ["Br", "4f", 0.1695, 0.0669, 0.6917], ["Br", "4f", 0.3425, 0.069, 0.1802]], "relaxed_in": "r²SCAN+rVV10", "starting_structure": "a calculated one from the Materials Project"}, "values": {"electronic_permittivity": 3.53, "refractive_index": 1.88, "principal_refractive_indices": [1.867, 1.873, 1.898], "birefringence": 0.031, "reflectance_below_the_gap": 0.093, "electronic_polarisability_Å3_per_formula_unit": 14.4, "electronic_permittivity_tensor": [[3.5, 0, -0.01], [0, 3.6, 0], [-0.01, 0, 3.49]], "born_charges_e": [{"site": "Li1", "mean": 1.27, "tensor": [[0.94, 0.21, 0], [0.22, 1.33, -0.02], [-0.04, 0.27, 1.54]]}, {"site": "Li2", "mean": 1.25, "tensor": [[1.41, 0.24, 0.16], [-0.15, 1.28, -0.03], [0.03, -0.04, 1.07]]}, {"site": "Ga1", "mean": 2.12, "tensor": [[2.17, 0, 0.1], [0, 2.44, 0], [0.13, 0, 1.76]]}, {"site": "Ga2", "mean": 1.97, "tensor": [[1.83, 0, 0.04], [0, 2.3, 0], [0.09, 0, 1.77]]}, {"site": "Br1", "mean": -1.13, "tensor": [[-1.89, 0, -0.01], [0, -0.96, 0], [0.19, 0, -0.56]]}, {"site": "Br2", "mean": -1.05, "tensor": [[-0.84, 0, -0.44], [0, -1.05, 0], [-0.53, 0, -1.28]]}, {"site": "Br3", "mean": -1.15, "tensor": [[-0.82, 0.18, 0.12], [0.3, -1.42, 0.55], [0.04, 0.6, -1.22]]}, {"site": "Br4", "mean": -1.06, "tensor": [[-0.99, 0.45, -0.04], [0.47, -1.25, -0.21], [0.03, -0.31, -0.93]]}]}, "ground_state": {"method": "r²SCAN+rVV10", "program": "dft", "energy_above_hull_meV_per_atom": 0, "magnetic_order": "none"}, "run_times": {"this_property": ["HSE06 single point (20 atoms, 6 k-points): 13 s on 16 vCPUs (AMD EPYC).", "HSE06 DFPT permittivity and Born charges with their ground state (20 atoms, 6 k-points, further k-points of its own for the field's response): 90 s on 16 vCPUs (AMD EPYC).", "Together these used 27 vCPU-minutes."]}}